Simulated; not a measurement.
{"formula": "Ni8Sn", "space_group": "I4/mmm", "property": "orbital make-up of the electronic states", "method": {"name": "r²SCAN, with Löwdin's projections of the states", "program": "our DFT code", "known_error": "In our tests on 61 crystals, our DFT code and VASP agreed within 0.05 eV on a centre and 1 point on a share nine times in ten, but another choice of orbitals often changes a share by 10 to 60% of itself, and typically moves a centre by 0.1 eV, or by 0.3 for an early metal's d and 0.7 for a metal's p."}, "notes": ["Our DFT code projects the states on free atoms' orbitals, made orthogonal by Löwdin's method, and our own script averages over energy, so counts and shares are approximate.", "A shell's centre is the mean energy of the middle 80% of its filled states, over all its element's atoms, and its marks are the means around their 10% and 90% points. Its count includes its share of the bonds, so a formally empty shell has one too.", "Energies are from the Fermi level, and states are counted down to −12 eV, or −17 for Sn 5s and Sn 5p. A shell may have gaps between its marks, so its centre is a mean and needn't be a level. Weight in a distant band can pull a mark far out, and the centre too.", "Densities of states are of both spins, and are converged to about 5%, except beside narrow peaks and in dips. Those at the Fermi level are averaged over about 0.1 eV, so beside a steep edge they take in its tail.", "The rest of the states lies in shells that aren't named, such as most elements' outer s, or in no orbital, as between the atoms. Most metals' empty p shells aren't projected on, so their neighbours' counts and shares take in part of that weight.", "These states are calculated without spin–orbit coupling, which would split Sn 5p.", "The remaining notes are on the crystal's structure and ground state.", "r²SCAN can give a metal moments that are too large, or that the real one lacks, and can choose the wrong order."], "values": {"filled_shells": {"Ni 3d": {"electrons_per_atom": 8.8, "centre_eV": -2.11, "lower_mark_eV": -4.0, "upper_mark_eV": -0.6}, "Sn 5s": {"electrons_per_atom": 1.4, "centre_eV": -8.95, "lower_mark_eV": -10.8, "upper_mark_eV": -3.9}, "Sn 5p": {"electrons_per_atom": 3.1, "centre_eV": -4.73, "lower_mark_eV": -7.2, "upper_mark_eV": -1.8}}, "states_at_the_fermi_level_per_eV_per_atom": 1.03, "mean_states_per_eV_per_atom_in_ranges_from_the_fermi_level": {"−1.5 to 0 eV": 1.92, "−0.3 to 0 eV": 1.14, "0 to 0.3 eV": 1.09, "0 to 1.5 eV": 0.57}, "shares_at_the_fermi_level_percent": {"Ni 3d": 90, "Sn 5p": 2, "Sn 5s": 1, "the rest": 7}, "states_at_the_fermi_level_per_eV_per_atom_of_its_element": {"Ni 3d": 1.04, "Sn 5s": 0.084, "Sn 5p": 0.21}}, "structure": {"cell": {"a": 7.576, "c": 3.593}, "sites": [["Ni", "8h", 0.3264, 0.3264, 0], ["Ni", "8i", 0.3412, 0, 0], ["Sn", "2a", 0, 0, 0]], "relaxed_in": "r²SCAN", "starting_structure": "a calculated one from the Alexandria database"}, "ground_state": {"method": "r²SCAN", "program": "our DFT code", "energy_above_hull_meV_per_atom": 54, "magnetic_order": "ferromagnetic"}, "notes_on_the_results": {"notes": ["Within 1.5 eV of the Fermi level the density of states, per eV and atom and averaged over about 0.1 eV, is highest (3.17) at −1.00 eV. Within 1.5 eV of the Fermi level it is lowest (0.32) at the upper end of that range."]}, "run_times": {"this_property": ["Our DFT code, r²SCAN single point with density of states (9 atoms, 11×11×11 k-mesh, 20×20×20 k-mesh for the density of states, spin-polarised): 83 s on 16 vCPUs (AMD EPYC)."]}}